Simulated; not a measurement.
{"formula": "SiAs4Te7", "space_group": "P-3m1", "property": "lattice thermal conductivity", "of": {"temperature_K": 300}, "method": {"name": "harmonic phonons by finite displacements in r²SCAN+rVV10", "program": "Our DFT code for the forces and phonopy 4.13 for the interpolation, with our own scripts for the force constants and sums", "known_error": "In our tests of r²SCAN, 11 of 136 crystals with a measured structure had an imaginary mode, and in 7 crystals whose lowest mode was at 20i to 73i cm⁻¹, VASP's lay within 9 cm⁻¹ of it."}, "notes": ["The values leave out spin–orbit coupling.", "The remaining notes are on the crystal's structure and ground state.", "With spin–orbit coupling a gap in r²SCAN+rVV10 is usually too narrow, so it needn't be nearer the real one than the gap without."], "caution": "Some of these results are doubtful; see the notes after them.", "structure": {"cell": {"a": 4.054, "c": 23.081}, "sites": [["Si", "1a", 0, 0, 0], ["As", "2d", "1/3", "2/3", 0.1527], ["As", "2d", "1/3", "2/3", 0.4203], ["Te", "1b", 0, 0, 0.5], ["Te", "2c", 0, 0, 0.2212], ["Te", "2d", "1/3", "2/3", 0.6486], ["Te", "2d", "1/3", "2/3", 0.9291]], "relaxed_in": "r²SCAN+rVV10", "starting_structure": "a calculated one from the Alexandria database"}, "values": {"conductivity_W_per_m_K": null}, "ground_state": {"method": "r²SCAN+rVV10", "program": "our DFT code", "energy_above_hull_meV_per_atom": 73, "magnetic_order": "none"}, "notes_on_the_results": {"notes": ["No conductivity was calculated, since the Boltzmann equation needs every phonon to be real.", "With so small a gap the electrons are smeared by 0.15 eV, as a metal's are, which can put some of them across it.", "There are imaginary modes at 4 of the 4 wavevectors that were calculated. The lowest calculated mode is 74i cm⁻¹ at Γ. It has 64% of its kinetic energy on As, 24% on Te and 12% on Si, and moves the atoms mostly perpendicular to c. So the crystal would distort at 0 K, unless zero-point motion prevents it. Heat can make such a structure stable, which harmonic phonons can't show.", "The remaining notes are on the crystal's structure and ground state.", "In r²SCAN+rVV10, a gap as narrow as this crystal's is often half the real one, or less.", "Spin–orbit coupling takes the ground state's density of states at the Fermi level from 0.00 to 0.02 per eV per atom."]}, "run_times": {"this_property": ["Our DFT code, r²SCAN+rVV10 single point (12 atoms, 216 k-points): 15 s on 4 vCPUs (AMD EPYC).", "Our DFT code, r²SCAN+rVV10 single point, 47 runs: from 22 s (12 atoms, 216 k-points) to 98 s (24 atoms, 108 k-points) on 16 vCPUs, summing to 50 min.", "phonopy, phonon spectrum and thermal properties from given force constants (12 atoms): 2 s on 4 vCPUs (AMD EPYC).", "phonopy, phonon density of states from given force constants (12 atoms): 2 s on 4 vCPUs (AMD EPYC).", "Together these used 13 vCPU-hours."]}}